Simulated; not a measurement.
{"formula": "Cs2CdH4", "space_group": "Pnma", "property": "effective masses", "method": {"name": "r²SCAN without spin–orbit coupling or phonons, as the bare bands' conductivity masses, averaged over each edge's carriers at 300 K", "program": "The DFT code and BoltzTraP2 26.3.1", "known_error": "In our tests against HSE06 with spin–orbit coupling, r²SCAN's mean masses were 8% off for the electrons of 12 semiconductors and 13% off for the holes of nine, which were mostly too light."}, "notes": ["A carrier's mass is the harmonic mean over directions.", "The distance to the next band is the least at one k-point, among the states within 0.1 eV of the edge.", "Coordinates of k are in the reciprocal axes of the conventional cell.", "The remaining notes are on the crystal's structure and ground state.", "The gap in r²SCAN is typically 20 to 30% too narrow, by our tests."], "structure": {"cell": {"a": 8.782, "b": 6.522, "c": 11.495}, "sites": [["Cs", "4c", 0.0169, 0.25, 0.1887], ["Cs", "4c", 0.3369, 0.25, 0.9062], ["Cd", "4c", 0.2596, 0.25, 0.5825], ["H", "4c", 0.1935, 0.25, 0.4305], ["H", "4c", 0.4672, 0.25, 0.5937], ["H", "8d", 0.1826, 0.0198, 0.6526]], "relaxed_in": "r²SCAN", "starting_structure": "a calculated one from the Open Quantum Materials Database"}, "values": {"electron_mass_mₑ": 0.69, "electron_masses_by_direction_mₑ": {"along a": 0.54, "along b": 0.55, "along c": 1.5}, "electron_density_of_states_mass_mₑ": 1.5, "effective_density_of_conduction_states_at_300_K_per_cm3": 4.4e+19, "conduction_bottom_at": "near k = (0, 0.36, 0.01)", "distance_to_the_next_conduction_band_eV": 0.0, "hole_mass_mₑ": 2.9, "hole_masses_by_direction_mₑ": {"along a": 1.5, "along c": 3.8, "along b": 8.9}, "hole_density_of_states_mass_mₑ": 7.0, "effective_density_of_valence_states_at_300_K_per_cm3": 4.7e+20, "valence_top_at": "near k = (0, 0.2, 0.33)", "distance_to_the_next_valence_band_eV": 0.0}, "ground_state": {"method": "r²SCAN", "program": "dft", "energy_above_hull_meV_per_atom": 0, "magnetic_order": "none"}, "run_times": {"this_property": ["r²SCAN single point with band energies, 6 runs (28 atoms, 18 k-points): from 14 s (bands at 24 k-points) to 90 s (bands at 320 k-points) on 16 vCPUs (Intel Xeon), summing to 4.9 min.", "r²SCAN single point with band energies (28 atoms, 18 k-points, bands at 2 k-points): 28 s on 4 vCPUs (Intel Xeon).", "BoltzTraP2, band interpolation and Boltzmann transport (28 atoms, 14 bands, 645 irreducible k-points): 9 s on 4 vCPUs (AMD EPYC).", "Together these used 81 vCPU-minutes."]}}